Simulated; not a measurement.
{"formula": "AcPuN3", "space_group": "C2/m", "property": "magnetic ground state among collinear orders", "method": {"name": "r²SCAN", "program": "dft", "known_error": "On compounds of Ce, Yb and the actinides in our tests, it told rightly whether a magnet has a net moment or is an antiferromagnet in 29 of 41, and gave moments to 30 of 43 that have no magnetic order."}, "notes": ["The moments are spins alone, and a site's is that within a sphere whose radius is about 0.4 of its atom's shortest bond.", "A label such as Pu1 counts that element's sites, in the structure's order.", "The values with spin–orbit coupling rest on a further run, with no atom moved and the spins started along c. All the others leave it out. A small change in an actinide's spin doesn't show that the coupling matters little.", "A partly filled 5f shell has several states in r²SCAN, and a calculation can end in one that is up to 0.1 eV per atom above the lowest, with another gap and another ranking of the magnetic orders.", "The moments on plutonium are the spins alone, without the orbital moment, which opposes the spin and is usually as large or larger. The real moments on plutonium, and their order, may be quite different, or they may vanish.", "r²SCAN puts the filled 5f levels of plutonium too high and the empty ones too low, so the real gap may be much wider than r²SCAN's.", "With spin–orbit coupling a gap in r²SCAN is usually too narrow, so it needn't be nearer the real one than the gap without."], "caution": "Some of these results are doubtful; see the notes after them.", "structure": {"cell": {"a": 10.25, "b": 6.003, "c": 6.144, "beta": 124.44}, "sites": [["Ac", "4i", 0.2472, 0, 0.7363], ["Pu", "2a", 0, 0, 0], ["Pu", "2d", 0, 0.5, 0.5], ["N", "4i", 0.2212, 0, 0.1485], ["N", "8j", 0.044, 0.2633, 0.3095]], "relaxed_in": "r²SCAN", "starting_structure": "a calculated one from the Alexandria database"}, "values": {"magnetic_order": "antiferromagnetic", "kind_of_order_is_decided_in_this_method": false, "net_moment_μB_per_formula_unit": 0.0, "site_moments_μB": {"Pu1": [1.94, -1.94], "Pu2": [2.06, -2.06], "N1": [0.11, -0.11], "N2": [0.07, -0.07]}, "with_spin_orbit": {"sizes_of_spin_moments_μB": {"Pu": {"from": 1.74, "to": 1.87}}}, "without_it_on_the_same_k_points": {"sizes_of_spin_moments_μB": {"Pu": {"from": 1.94, "to": 2.06}}}, "list_of_orders": null}, "ground_state": {"method": "r²SCAN", "program": "dft", "energy_above_hull_meV_per_atom": 0}, "notes_on_the_results": {"notes": ["The lowest orders lie so close that the rougher and the final runs rank them differently, so the kind of order isn't decided.", "Spins are parallel out to 4.23 Å, and opposed in all of the Pu1–Pu2 pairs at 4.29 Å and in all of the Pu1–Pu1 pairs at 5.94 Å. The spins form alternating (1 0 −1) layers, 3.1 Å apart. The pairs that N bridges at over 140° are Pu–N–Pu at 4.23 Å (156°), all parallel; and Pu–N–Pu at 4.29 Å (160°), all opposed.", "This is the lowest state found from 11 collinear starts. With the two compared states relaxed and with the full k-points, this state lies 1.1 meV per Pu below parallel spins.", "The runs that ranked the magnetic orders may have filled the f orbitals differently, so the energies of the first, rougher runs aren't listed.", "A run with spin–orbit coupling can settle in several states, so it was started both afresh and from the saved density of a run without the coupling. The two ended 2 meV per Pu atom apart, which is too close to rank. The values with the coupling are those of the start from the density, and the fresh start had a gap of 0.42 eV. These starts can't rule out a still lower state. Each run that read the density was on the DFT code, and its time includes a repeat of the run that saved it."]}}